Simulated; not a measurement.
{"formula": "MgZnSe2", "space_group": "P-4m2", "property": "barrier to an ion's migration", "of": {"ion": "Mg", "charge": 2, "mechanism": "interstitial", "path": "the easiest that leads in all three directions"}, "method": {"name": "r²SCAN+rVV10 in a supercell, on paths from nudged elastic bands in the learned potential PET-MAD", "program": "The DFT code, with UPET 0.3.1 and ASE 3.30 for the paths", "known_error": "For insulators' own interstitials we have compared only four barriers with measurements, and plain r²SCAN was 0.2 to 0.4 eV too low for F in three fluorites, and 0.06 for Ag in AgBr."}, "notes": ["The barrier is the least energy, above the lowest form of one isolated interstitial, at which the hops that were found join into one network in three directions. The energy to make the interstitial, its binding to other defects, and zero-point motion are left out.", "The supercell has 64 atoms and repeats every 11.6 Å, with the crystal's lattice held. The interstitial is made by adding Mg²⁺, against a uniform background charge, so no polaron goes with it.", "The potential's own values, the hops' lengths, the neighbours at the saddle and the size corrections come from structures that the learned potential PET-MAD relaxed and DFT didn't. The potential was trained on r²SCAN, and has no notion of charge.", "Each energy has its own size correction, for the strain between the defect and its periodic copies, which the potential finds in a cell of 256 atoms.", "The search follows a limited number of forms and hops, and can miss a lower path.", "Fixed settings of the search for hops, unless a run says otherwise: BFGS relaxes the defect's forms to 0.015 eV/Å or for 150 steps, whichever comes first. A band starts with 5 to 9 images between its ends, and has springs of 1 eV/Å² and the improved tangent. FIRE moves it to 0.3 eV/Å or for 25 steps, and then, with its top image climbing and looser limits for the others, to 0.04 eV/Å or for 80 steps. A band that passes a resting place is split there. A top image that hasn't settled is then moved on its own, by BFGS. A hop is given up if its ends relax to other places, if over 0.12 eV/Å is left on its top image, or if an atom jumps over 2.2 Å between images. In a larger cell BFGS relaxes each form and saddle to 0.01 eV/Å or for 110 steps, with a saddle kept from moving along its band. Any band still running 120 minutes into the search is stopped, and so is any relaxation at 180 minutes.", "Fixed settings of DFT's correction of a hop: it takes up to 10 quasi-Newton steps, which start from the potential's force constants and move no atom over 0.2 Å. They end once the next is predicted to change the energy by under 0.02 eV, or 0.06 after the last that is allowed, and that change is added. A saddle whose first forces reach 0.15 eV/Å (rms) is also tested by a step off it, if any step is left.", "The remaining notes are on the crystal's structure and ground state.", "The gap in r²SCAN+rVV10 is typically 20 to 30% too narrow, by our tests."], "caution": "Some of these results are doubtful; see the notes after them.", "values": {"barrier_in_all_three_directions_eV": 0.85, "hops_calculated_in_DFT": [{"between": "form C and form C", "atoms_move_by_Å": [2.55, 2.55], "saddle_above_the_lowest_form_eV": 0.65}, {"between": "form A and form C", "length_Å": 2.46, "direction": "along ⟨201⟩", "saddle_above_the_lowest_form_eV": 0.85}], "energy_above_the_lowest_form_eV": {"form A": 0.0, "form B": 0.22}, "neighbours_of_the_moving_ion": {"at_the_limiting_saddle": "3 Se at 2.42 to 2.45 Å and 2 Zn at 2.74 Å", "nearest_other_atom_there": "Mg at 2.86 Å", "nearest_Se_there_had_they_not_moved": "2.27 to 2.42 Å"}, "size_correction_in_the_barrier_eV": -0.04, "by_the_learned_potential_alone": {"barrier_in_all_three_directions_eV": 0.91, "energies_along_the_limiting_hop_without_size_correction_eV": [0.0, 0.17, 0.66, 0.95, 0.83, 0.54, 0.36], "limiting_hop_bows_by_Å": 0.0}}, "structure": {"cell": {"a": 4.08, "c": 5.817}, "sites": [["Mg", "1a", 0, 0, 0], ["Zn", "1c", 0.5, 0.5, 0.5], ["Se", "2g", 0, 0.5, 0.2629]], "relaxed_in": "r²SCAN+rVV10", "starting_structure": "an ordered model of a disordered alloy, made by putting other elements into a structure from the Materials Project or the Crystallography Open Database and relaxing it with the learned potential PET-OMat"}, "ground_state": {"method": "r²SCAN+rVV10", "program": "dft", "energy_above_hull_meV_per_atom": 30, "magnetic_order": "none"}, "notes_on_the_results": {"notes": ["As the potential relaxes it, without DFT, the interstitial can rest in several forms. Form A is at (0.00, 0.00, 0.50), with 4 Se at 2.48 Å and 4 Zn at 3.07 Å. Form B, which is 0.11 eV higher, is at (0.50, 0.50, 0.00), with 4 Se at 2.53 Å and 2 Zn at 3.04 Å. Form C, which is 0.34 eV higher, is at (0.50, 0.00, 0.26), with 6 Se at 2.72 to 2.89 Å and 2 Zn at 2.75 Å.", "For the lowest interstitial, the limiting saddle, the other form and the other saddle, DFT's energy is that of a structure which the potential relaxed and DFT didn't, since DFT's forces on it were already small.", "On the potential's interstitial and saddle, r²SCAN+rVV10 found forces of 0.05 eV/Å (rms), so small that the energy to be gained by relaxing was only estimated.", "The easiest path, which crosses the crystal in the ab plane, takes 0.65 eV, by a calculation that rests partly on structures which only the potential relaxed.", "In the supercell the potential has 0.80 eV for the saddle that limits its own easiest path, and on the same structures, with no atom moved, a second potential, PET-OMat, has 0.54 eV.", "The remaining notes are on the crystal's structure and ground state.", "Another structure of this formula, one from Alexandria in space group Pna2_1, lies 6 meV per atom below the crystal."]}, "run_times": {"this_property": ["The learned potential PET-MAD, relaxations and nudged elastic bands for an interstitial's hops (65 atoms, at least 4 paths, minima and saddles relaxed again with 257 atoms): 1.9 min on 16 vCPUs (AMD EPYC).", "The learned potential PET-MAD, finite-difference Hessian to precondition DFT's steps, 4 runs (65 atoms): 37 to 59 s each on 4 vCPUs, summing to 3.1 min.", "r²SCAN+rVV10 single point, 4 runs (65 atoms, 1 k-point, charged cell): 30 to 34 s each on 4 vCPUs (AMD EPYC), summing to 2.1 min.", "Together these used 52 vCPU-minutes."]}}